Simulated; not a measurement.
{"formula": "YAlO3", "space_group": "Pnma", "property": "point defect", "of": {"defect": "Mg on Y's site"}, "method": {"name": "HSE06 supercell at one k-point, with the atoms relaxed from where r²SCAN left them after a search in PBEsol, and corrected for its size, with r²SCAN's changes of energy in a larger supercell of 200 atoms", "program": "VASP 6.6.1, with our DFT code for the band gap and the permittivities, and pydefect 0.10.1 for the correction", "known_error": "Only two deep acceptors' levels were checked, which were 0.06 and 0.13 eV deeper than measured; it binds localised holes less deeply than our study in r²SCAN, by up to 2 eV in the widest gaps; those tests had no larger supercell and no relaxation in the hybrid."}, "notes": ["Charges from +1 to −1 were calculated, in a supercell of 80 atoms whose images lie 10.4 Å apart. There, at one mean-value k-point, away from Γ, VASP relaxed 22 defect structures with PBEsol, and then, with r²SCAN, the best at each charge that the defect held. A relaxation stops, often at its first step in the second functional, once it is predicted to gain under 4 meV more in the first or 8 meV in the second, and that gain is counted. One that runs out of steps may have up to 50 meV left. The size correction (after Kumagai and Oba) uses a static permittivity of 16.2 to 17.6 by axis.", "This Mg has no valence electron left to give once the defect's charge is −1, so at +1 the further holes are on the host's atoms. Only the nearest neighbours are listed, so longer bonds may be left out.", "The remaining notes are on the crystal's structure and ground state.", "The gap in r²SCAN is typically 20 to 30% too narrow, by our tests."], "caution": "Some of these results are doubtful; see the notes after them.", "values": {"host_band_gap_eV": 7.43, "stable_charges": [1, -1], "transition_levels": [{"charges": "+1/-1", "above_valence_band_eV": 0.84, "below_conduction_band_eV": 6.59}]}, "structure": {"cell": {"a": 5.326, "b": 7.378, "c": 5.18}, "sites": [["Y", "4c", 0.0528, 0.25, 0.4879], ["Al", "4a", 0, 0, 0], ["O", "4c", 0.4783, 0.25, 0.584], ["O", "8d", 0.2066, 0.5443, 0.7063]], "relaxed_in": "r²SCAN", "starting_structure": "a calculated one from the Materials Project"}, "ground_state": {"method": "r²SCAN", "program": "our DFT code", "energy_above_hull_meV_per_atom": 0, "magnetic_order": "none"}, "notes_on_the_results": {"notes": ["VASP then relaxed the perfect cell and three of the defect's structures in HSE06, on the same lattice. The perfect cell's atoms moved by up to 0.02 Å, which gained 0.04 eV, and the defect's structures were given the same moves beforehand. The valence-band top is the perfect cell's highest level, moved by r²SCAN's step from its k-point to the true top. The gap of 7.43 eV is HSE06's by our DFT code on r²SCAN's structure, plus the 0.07 eV by which relaxing widened it at the cell's k-point.", "With r²SCAN, VASP also relaxed the states that are stable or nearly so in a larger supercell, of 200 atoms whose images lie 13.8 Å apart, and corrected them likewise. That changed their energies by −0.08 eV at +1, 0.00 eV at 0 and 0.00 eV at −1. HSE06 wasn't run in that cell, and its energies at those charges are given the same changes.", "As the Fermi level rises through the gap, the defect's charge goes from +1 to −1. (+1/−1) lies 0.84 eV above the valence-band top and 6.59 eV below the conduction-band bottom. It takes more than one electron at once (negative U), and there the charge 0 lies 0.23 eV higher.", "Counting from the valence-band top, the study from r²SCAN's energies, in HSE06's gap of 7.36 eV on r²SCAN's structure, has (+1/0) unsettled at 0.45 eV; (0/−1) at 1.12 eV. That study's energy at a charge of 0 isn't plain r²SCAN's, whose self-interaction tends to spread a carrier. The trapped hole's energy is taken from its orbital, as calculated in the same structure without that carrier.", "At a charge of −1, it has 7 O at 2.09 to 2.69 Å, where Y had 8 O at 2.25 to 2.59 Å (of which 1 O is now 2.66 Å away). At a charge of +1, it has 6 O at 2.06 to 2.41 Å, where Y had 8 O at 2.25 to 2.59 Å (of which 2 O are now 2.73 to 3.01 Å away), and lies 0.4 Å off the site, and one O atom has moved 1.2 Å off its site, and two O have formed a bond of 1.49 Å.", "The defect's own relaxation in HSE06 gained 0.05 eV at +1, 0.01 eV at 0 and 0.00 eV at −1. With self-interaction taken out, the study in r²SCAN traps a hole 1.12 eV from the valence-band top, at a charge of 0. Methods can differ by half an eV or more on such a carrier, even on one structure.", "The following capture's numbers are only for information, and aren't settled, since one of its two states isn't counted as stable. At a charge of 0 the defect can capture an electron from the conduction-band bottom, which frees 6.82 eV. The atoms then move, by 3.0 amu^½ Å in mass-weighted distance, and give 1.40 eV to phonons, so the emission peaks at 5.42 eV. Of that relaxation, 0.40 eV is the correction for the cell's size, mostly for the ions' polarisation beyond it. The motion and its forces are only those within the cell. By the forces that set off that motion, the phonons' mean energy is 62 meV, and so the Huang–Rhys factor is 23. That makes the band 0.69 eV wide at half its height in the cold, and 0.76 eV at 300 K. The two states' parabolas cross 5.2 eV up, which is the classical barrier to capture without light. Any error in HSE06's gap passes into these energies. This capture is at the level (0/−1), 0.61 eV above the valence-band top and 6.82 eV below the conduction-band bottom. That isn't among the levels above, since the state at a charge of 0 misses being stable by 0.23 eV where it comes nearest. In that state, with one unpaired electron and 69% of the atoms' spin on one O, it has 5 O at 2.06 to 2.34 Å, where Y had 8 O at 2.25 to 2.59 Å (of which 3 O are now 2.85 to 2.94 Å away), and lies 0.5 Å off the site.", "HSE06 often makes so wide a gap too narrow, by a few tenths of an eV or, in the widest, by over 2 eV, so levels may lie further from one edge or both than is given, and one just inside the true gap may be missed."]}, "run_times": {"this_property": ["Our DFT code, r²SCAN single point (20 atoms, 54 k-points): 7 s on 4 vCPUs (Intel Xeon 6975P-C).", "Our DFT code, HSE06 single point with band energies (20 atoms, 24 k-points, bands at 6 k-points): 25 s on 16 vCPUs (Intel Xeon 6975P-C).", "Our DFT code, r²SCAN single point with band energies (20 atoms, 96 k-points, bands at 4 k-points): 18 s on 4 vCPUs (Intel Xeon Platinum 8488C).", "Our DFT code, r²SCAN DFPT Γ-point phonons, permittivity and Born charges with their ground state (20 atoms, 54 k-points, further k-points of its own for the field's response): 4 s on one H100 GPU.", "pydefect, finite-size charge corrections, 37 runs: 2 to 5 s each on 4 vCPUs, summing to 91 s.", "Its runs, timed or not, include those on the perfect crystal, and the semilocal search for the defect's structures."]}}